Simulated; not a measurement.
{"formula": "Ti2Co4Ga3", "space_group": "P-3m1", "property": "optical response and colour of a metal", "method": {"name": "r²SCAN", "program": "dft", "known_error": "In our tests on 21 metals, its reflectance near 633 nm missed the measured one by 4 percentage points in the median, but by 19 to 28 in copper, TiN and AuAl₂, and in an earlier test by 38 in VN."}, "notes": ["The spectrum is that of independent particles, without local fields or spin–orbit coupling. The free electrons' damping isn't calculated, but taken as 0.1 eV. The transitions between bands are smeared by 0.1 eV, and their lifetimes, which would smooth peaks and dips, are left out.", "A reflectance is a flat surface's at normal incidence, and the colour is that of its mirror reflection in daylight. They and ε are means over polarisations. The film is free-standing and has that mean ε, and the sunlight is AM1.5G. The sphere is far smaller than the wavelength, and a value for a range is a mean over photon energy. The dip is the lowest clear local minimum from 390 to 750 nm, and its place is only rough.", "These are the figures of the magnetic order that is given, and can change much with that order. The plasma energy and colour can be far off if the moments are false.", "The lowest plasmon is taken as the first energy at which ε₁ rises through zero with an ε₂ under 2, or under 5 if that zero is sharp. The strongest peak of energy loss can lie far higher. Over 8 eV ε₁ often grazes zero, so the plasmon can be many eV wide, and another zero could have counted. Its energy hasn't been tested against measurement.", "The remaining notes are on the crystal's structure and ground state.", "r²SCAN puts the magnetic metals Cr, Fe and Co too low in energy beside many of their compounds, so one that has been made can seem unstable, most of all where that element is among its competing phases.", "r²SCAN can give a metal moments that are too large, or that the real one lacks, and can choose the wrong order."], "caution": "The crystal's structure or ground state is in some doubt; see the notes after the results.", "structure": {"cell": {"a": 4.176, "c": 7.633}, "sites": [["Ti", "2d", "1/3", "2/3", 0.2122], ["Co", "2c", 0, 0, 0.3453], ["Co", "2d", "1/3", "2/3", 0.8914], ["Ga", "1a", 0, 0, 0], ["Ga", "2d", "1/3", "2/3", 0.5772]], "relaxed_in": "r²SCAN", "starting_structure": "a calculated one from the Alexandria database"}, "values": {"unscreened_plasma_energy_of_free_electrons_eV": 2.45, "least_unscreened_plasma_energy_over_polarisations_eV": 2.28, "polarisation_of_plasmon_and_onset": "none, as they are those of the mean ε", "lowest_plasmon_eV": 15.89, "interband_onset_eV": null, "reflectance_percent": {"450 nm": 55, "550 nm": 53, "633 nm": 52, "650 nm": 50}, "permittivity_at_633_nm": {"ε1": 21, "ε2": 23}, "dip_in_reflectance": {"wavelength_nm": 420, "reflectance_percent": 52}, "interband_ε2": {"0.5 eV": 27, "0.75 eV": 17, "1 eV": 24, "1.25 eV": 24, "1.5 eV": 17, "2 eV": 25, "3 eV": 22, "5 eV": 10}, "colour_CIELAB": {"L*": 78, "a*": -1, "b*": -1, "C*": 2}, "sunlight_absorbed_by_an_opaque_piece_percent": 48, "daylight_through_a_10_nm_film_percent": 16, "width_of_hyperbolic_range_eV": 0.0, "absorption_of_a_small_sphere_in_water_um2_per_um3": {"400 to 700 nm": 8.2, "700 to 1350 nm": 3.6}, "mean_interband_ε2_from_800_to_2500_nm": 21}, "ground_state": {"method": "r²SCAN", "program": "dft", "energy_above_hull_meV_per_atom": 80, "magnetic_order": "ferromagnetic", "kind_of_order_is_decided_in_this_method": false}, "notes_on_the_results": {"notes": ["The free electrons' plasma energy is 2.45 eV (2.5 across c and 2.3 along c). The mean ε₁ first rises through zero at 0.48 eV, but with an ε₂ of 34 that is too damped to count as a plasmon. The lowest zero that is sharp, or has little loss, is the plasmon at 15.89 eV.", "Up to 8 eV, the mean ε₂ of the transitions between bands has local peaks of 29 at 1.1 eV and 30 at 2.5 eV. It is already over 1 at 0.3 eV, the lowest energy that is looked at, so no onset is given. A clear window, in which it stays under 1 just above the plasmon, is looked for only where the plasmon lies under 5 eV.", "At 633 nm, depending on the polarisation, it reflects 50% across c and 56% along c, a contrast of 6 points.", "The absorption of a small sphere of it in water has no strong, clear peak between 0.5 and 5 eV, but rises to 53 μm² per μm³ by 5 eV. The sphere's plasmon needs ε₁ near −3.5 and a small ε₂.", "From 0.34 eV to 0.49 eV, ε₁ is negative for one polarisation and positive for another. But to count as hyperbolic it has to be larger in size than ε₂ in both, and no such range is 0.05 eV wide. Within that stretch it comes nearest at 0.46 eV, where ε is −3.4 + 33i across c and 4.4 + 42i along c.", "The remaining notes are on the crystal's structure and ground state.", "The crystal's relaxation began in space group C2/m with 9 atoms in the primitive cell, and ended within 0.03 Å of the higher symmetry of space group P-3m1.", "The magnetic order is undecided, since the lowest states are too close to rank with confidence."]}, "run_times": {"this_property": ["r²SCAN single point with independent-particle optics (9 atoms, 768 k-points, 192-point k-mesh for the optics, 136 bands, k·p interpolation between the k-points, spin-polarised): 47 s on 16 vCPUs (AMD EPYC)."]}}